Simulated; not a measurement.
{"formula": "K2ZnSiO4", "space_group": "Pca2_1", "property": "band gap under pressure", "method": {"name": "r²SCAN, from cells of slightly less and more volume with the shape and atoms relaxed, at 0 K", "program": "dft", "known_error": "In our tests of r²SCAN on nine mostly stiff crystals without moments, the gap's dE/d ln V was on average 1.0 eV from the measured one and its dE/dP 7 meV per GPa, though a soft crystal's error per GPa can be many times that."}, "notes": ["The remaining notes are on the crystal's structure and ground state.", "The gap in r²SCAN is typically 20 to 30% too narrow, by our tests."], "values": {"gap_slope_with_pressure_meV_per_GPa": 65.0, "gap_slope_with_log_volume_eV": -4.49, "least_direct_gap_slope_with_log_volume_eV": -5.11, "hydrostatic_bulk_modulus_GPa": 69.0}, "structure": {"cell": {"a": 10.862, "b": 5.408, "c": 15.617}, "sites": [["K", "4a", 0.017, 0.0055, 0], ["K", "4a", 0.0153, 0.5059, 0.3761], ["K", "4a", 0.2345, 0.5548, 0.7524], ["K", "4a", 0.239, 0.0517, 0.6209], ["Zn", "4a", 0.0085, 0.5089, 0.1264], ["Zn", "4a", 0.2413, 0.0374, 0.8741], ["Si", "4a", 0.0072, 0.0107, 0.2491], ["Si", "4a", 0.2349, 0.533, 0.5026], ["O", "4a", 0.0127, 0.2824, 0.727], ["O", "4a", 0.0253, 0.8293, 0.6628], ["O", "4a", 0.0835, 0.9159, 0.829], ["O", "4a", 0.1051, 0.4071, 0.5341], ["O", "4a", 0.1497, 0.0732, 0.2766], ["O", "4a", 0.1756, 0.5666, 0.0859], ["O", "4a", 0.2042, 0.8036, 0.4609], ["O", "4a", 0.2036, 0.3516, 0.9304]], "relaxed_in": "r²SCAN", "starting_structure": "a calculated one from the Materials Project"}, "ground_state": {"method": "r²SCAN", "program": "dft", "energy_above_hull_meV_per_atom": 0, "band_gap_eV": 4.32, "magnetic_order": "none"}, "notes_on_the_results": {"notes": ["With 2% less and more volume (steps of 0.02 in ln V), and the shape and atoms relaxed, the pressure changes by +1.43 and −1.32 GPa, which is a bulk modulus of 69.0 GPa. Each 1% of volume changes a by 0.39%, b by 0.42% and c by 0.20%.", "The r²SCAN gap changes by +89 meV when squeezed and by −90 meV when stretched, so dE/d ln V is −4.49 eV and dE/dP is 65.0 meV per GPa.", "The least direct gap changes by +103 meV when squeezed and by −102 meV when stretched, so its dE/d ln V is −5.11 eV and its dE/dP is 74.1 meV per GPa."]}, "run_times": {"this_property": ["r²SCAN relaxation in a fixed cell, 6 runs (64 atoms, 48 k-points): from 38 s (1 step) to 2.0 min (5 steps) on 16 vCPUs (Intel Xeon), summing to 9.3 min.", "r²SCAN single point with band energies, 3 runs (64 atoms, 12 k-points, bands at 48 k-points): 87 s to 3.8 min each on 16 vCPUs (Intel Xeon), summing to 8.9 min.", "Together these used 4.9 vCPU-hours."]}}